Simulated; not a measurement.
{"formula": "CdZnSe2", "space_group": "I-42d", "property": "Seebeck coefficient against doping and temperature", "of": {"carriers": "electrons"}, "method": {"name": "Boltzmann equation at a constant relaxation time, on r²SCAN's bands with spin–orbit coupling and without rVV10", "program": "The DFT code and BoltzTraP2 26.3.1"}, "notes": ["BoltzTraP2 interpolated the bands from 120 k-points that symmetry leaves distinct, and misses further points near the edges by about 1 meV.", "Each mass is that of one parabolic band with as many electrons and the same conductivity or Seebeck coefficient.", "The values without an axis are for grains of all orientations side by side.", "While one sign of carrier conducts, the coefficient depends on how the relaxation time changes with energy, and not on its length. The second set of values has scattering in proportion to the density of states, which in doped crystals missed measurements by more, nearly always falling short, and sometimes had the wrong sign.", "The highest power factor is sought among the dopings of 10¹⁷ to 10²¹ per cm³ that give the coefficient the carriers' own sign, and leave the Fermi level within 0.5 eV of the gap.", "Doping only moves the Fermi level in the static crystal's bands, which is crude at 10²¹ per cm³. Phonon drag and polarons are left out, and whether the crystal can be so doped or so heated isn't calculated.", "The remaining notes are on the crystal's structure and ground state.", "The gap in r²SCAN+rVV10 is typically 20 to 30% too narrow, by our tests."], "caution": "Some of these results are doubtful; see the notes after them.", "structure": {"cell": {"a": 5.895, "c": 11.604}, "sites": [["Cd", "4a", 0, 0, 0], ["Zn", "4b", 0, 0, 0.5], ["Se", "8d", 0.278, 0.25, 0.125]], "relaxed_in": "r²SCAN+rVV10", "starting_structure": "a calculated one from the Alexandria database"}, "values": {"net_doping_per_cm3": [1e+18, 1e+19, 1e+20, 1e+21], "seebeck_coefficient_microvolt_per_K": {"300 K": [-218, -74, null, null], "600 K": [-308, -135, -42, null], "900 K": [-365, -182, -63, null]}, "seebeck_coefficient_with_scattering_by_density_of_states_microvolt_per_K": {"300 K": [-169, -41, null, null], "600 K": [-252, -85, -9, null], "900 K": [-303, -123, -16, null]}, "seebeck_coefficient_by_axis_microvolt_per_K": {"a": {"300 K": [-219, -74, null, null], "600 K": [-308, -135, -42, null], "900 K": [-365, -182, -63, null]}, "c": {"300 K": [-218, -74, null, null], "600 K": [-308, -135, -42, null], "900 K": [-365, -182, -62, null]}}, "conductivity_over_relaxation_time_1e18_per_ohm_m_s": {"300 K": [0.23, 2.1, null, null], "600 K": [0.21, 2.0, 14, null], "900 K": [0.2, 1.9, 13, null]}, "conductivity_over_relaxation_time_by_axis_1e18_per_ohm_m_s": {"a": {"300 K": [0.23, 2.1, null, null], "600 K": [0.21, 2.0, 14, null], "900 K": [0.2, 1.9, 13, null]}, "c": {"300 K": [0.23, 2.1, null, null], "600 K": [0.21, 2.0, 13, null], "900 K": [0.2, 1.8, 13, null]}}, "undoped_seebeck_coefficient_microvolt_per_K": {"900 K": -521}, "undoped_seebeck_coefficient_with_scattering_by_density_of_states_microvolt_per_K": {"900 K": -715}, "undoped_seebeck_coefficient_by_axis_microvolt_per_K": {"a": {"900 K": -523}, "c": {"900 K": -517}}, "undoped_conductivity_over_relaxation_time_1e18_per_ohm_m_s": {"900 K": 0.0017}, "undoped_conductivity_over_relaxation_time_by_axis_1e18_per_ohm_m_s": {"a": {"900 K": 0.0017}, "c": {"900 K": 0.0017}}, "undoped_carriers_of_each_sign_per_cm3": {"900 K": 7300000000000000.0}, "fermi_level_above_the_conduction_band_bottom_eV": {"300 K": [0.01, 0.14, null, null], "600 K": [-0.05, 0.12, 0.5, null], "900 K": [-0.13, 0.08, 0.49, null]}, "conductivity_mass_in_electron_masses": {"300 K": [0.12, 0.14, null, null], "600 K": [0.13, 0.14, 0.21, null], "900 K": [0.14, 0.15, 0.21, null]}, "seebeck_mass_in_electron_masses": {"300 K": [0.11, 0.12, null, null], "600 K": [0.12, 0.12, 0.15, null], "900 K": [0.12, 0.13, 0.15, null]}, "highest_power_factor_over_relaxation_time_1e10_W_per_m_K2_s": {"300 K": 1.3, "600 K": 3.6, "900 K": 6.5}, "doping_at_that_power_factor_per_cm3": {"300 K": 3e+18, "600 K": 1e+19, "900 K": 2e+19}, "seebeck_coefficient_at_that_power_factor_microvolt_per_K": {"300 K": -133, "600 K": -133, "900 K": -136}, "gap_of_these_bands_eV": 1.3}, "ground_state": {"method": "r²SCAN+rVV10", "program": "dft", "energy_above_hull_meV_per_atom": 4, "magnetic_order": "none"}, "notes_on_the_results": {"notes": ["The bands have a gap of 1.30 eV, against a gap of 1.40 eV without spin–orbit coupling.", "Within 0.3 eV of their bottom, the conduction bands have minima at Γ (one valley).", "The undoped values hang on the gap, and the coefficient above all on the assumption that electrons and holes have the same relaxation time. At 900 K they hold only for a perfect crystal, since a real one's defects can outnumber so few carriers. At 300 and 600 K the gap is too wide for the sums to give them.", "A null Seebeck coefficient at one doping is where the Fermi level would lie over 0.5 eV beyond the gap, which wasn't calculated."], "on_the_method": {"known_error": "In our only tests with gaps over 1 eV in r²SCAN, on three oxides and TiCoSb, whose gaps reach 2.2 eV, it fell short of all 14 measured coefficients, typically by a third."}}, "run_times": {"this_property": ["r²SCAN single point, 2 runs (8 atoms): 6 s (75 k-points) and 8 s (200 k-points) on 4 vCPUs (AMD EPYC).", "r²SCAN single point with band energies, 2 runs (8 atoms, 75 k-points): 6 s (bands at 3 k-points) and 10 s (bands at 49 k-points) on 4 vCPUs (AMD EPYC).", "r²SCAN+SOC single point with band energies, 4 runs (8 atoms, 75 k-points): from 13 s (bands at 16 k-points) to 28 s (bands at 58 k-points) on 16 vCPUs, summing to 81 s.", "BoltzTraP2, band interpolation and Boltzmann transport (8 atoms, 12 bands, 120 irreducible k-points): 7 s on 4 vCPUs (Intel Xeon).", "BoltzTraP2, band interpolation and search for valleys (8 atoms, 12 bands, 120 irreducible k-points): 8 s on 4 vCPUs (Intel Xeon).", "Together these used 25 vCPU-minutes."]}}